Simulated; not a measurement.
{"formula": "C10H16N2O9S3", "space_group": "P-1", "property": "Bader charges", "method": {"name": "r²SCAN+rVV10, with Bader's analysis of the density", "program": "our DFT code", "known_error": "In our tests on over 100 crystals, our DFT code's and VASP's mean charges of an element differed by 0.01 e in the median, and by about 0.3 e at most, in perchlorates, where our DFT code's match a calculation with all the electrons."}, "notes": ["Sites are numbered by element in the order of the structure's list, and are given only where an element's atoms differ by 0.05 e or more.", "A Bader charge is not an oxidation state: in a salt it's usually smaller, and in an alloy it also counts how the atoms share the space.", "Our own script averages the atoms' charges, and gives any maximum of the density on a bond between two like atoms of a non-metal or metalloid to those atoms.", "The remaining notes are on the crystal's structure and ground state.", "In a crystal of molecules, the gap in r²SCAN+rVV10 was typically 35 to 45% narrower than by G₀W₀ in our tests."], "values": {"mean_charges_e": {"C": 0.47, "H": 0.11, "O": -1.31, "N": -1.28, "S": 2.63}, "charges_of_unlike_sites_e": {"C1": -0.21, "C2": 0.3, "C3": 1.56, "C4": -0.21, "C5": -0.11, "C6": 1.96, "C7": -0.2, "C8": -0.28, "C9": 0.29, "C10": 1.55, "H1": 0.09, "H2": 0.09, "H3": 0.14, "H4": 0.15, "H5": 0.1, "H6": 0.07, "H7": 0.15, "H8": 0.09, "H9": 0.14, "H10": 0.12, "H11": 0.09, "H12": 0.07, "H13": 0.13, "H14": 0.11, "H15": 0.12, "H16": 0.17, "O1": -1.35, "O2": -1.19, "O3": -1.36, "O4": -1.38, "O5": -1.21, "O6": -1.35, "O7": -1.38, "O8": -1.21, "O9": -1.36}, "mean_basin_volumes_Å3": {"C": 7.8, "H": 5.7, "O": 17.3, "N": 11.1, "S": 6.7}}, "structure": {"cell": {"a": 7.865, "b": 8.413, "c": 12.648, "alpha": 74.84, "beta": 78.88, "gamma": 67.68}, "sites": [["C", "2i", 0.0287, 0.491, 0.167], ["C", "2i", 0.0416, 0.742, 0.5366], ["C", "2i", 0.1559, 0.7003, 0.3511], ["C", "2i", 0.2593, 1.0005, 0.0439], ["C", "2i", 0.2794, 0.7319, 0.2453], ["C", "2i", 0.2962, 0.8401, 0.4382], ["C", "2i", 0.3304, 0.7311, 0.7659], ["C", "2i", 0.3507, 0.5743, 0.1885], ["C", "2i", 0.3974, 0.1445, 0.6281], ["C", "2i", 0.4499, 0.765, 0.2616], ["H", "2i", 0.0207, 0.5492, 0.8933], ["H", "2i", 0.0356, 0.8298, 0.5875], ["H", "2i", 0.0703, 0.388, 0.8111], ["H", "2i", 0.0665, 0.3843, 0.238], ["H", "2i", 0.0953, 0.2312, 0.4843], ["H", "2i", 0.0966, 0.6052, 0.5792], ["H", "2i", 0.1605, 0.1112, -0.0051], ["H", "2i", 0.2568, 0.6386, 0.7904], ["H", "2i", 0.2637, 0.8405, 0.7019], ["H", "2i", 0.315, 0.89, 0.0027], ["H", "2i", 0.3223, 0.1131, 0.7075], ["H", "2i", 0.3086, 0.2635, 0.5787], ["H", "2i", 0.3441, 0.7745, 0.8364], ["H", "2i", 0.3651, 0.0387, 0.0635], ["H", "2i", 0.4433, 0.0377, 0.5849], ["H", "2i", 0.4704, 0.5872, 0.1305], ["O", "2i", 0.033, 0.0806, 0.85], ["O", "2i", 0.0519, 0.6219, 0.3566], ["O", "2i", 0.1021, 0.0725, 0.2345], ["O", "2i", 0.1772, 0.6812, 0.0087], ["O", "2i", 0.2916, 0.9057, 0.5137], ["O", "2i", 0.3409, 0.262, 0.3198], ["O", "2i", 0.3616, 0.3678, 0.0674], ["O", "2i", 0.4158, 0.2574, 0.8073], ["O", "2i", 0.4708, 0.4426, 0.3848], ["N", "2i", 0.1627, 0.7707, 0.4353], ["N", "2i", 0.4407, 0.8243, 0.3535], ["S", "2i", 0.1271, 0.9481, 0.168], ["S", "2i", 0.2296, 0.5286, 0.0969], ["S", "2i", 0.4497, 0.3735, 0.2964]], "relaxed_in": "r²SCAN+rVV10", "starting_structure": "a measured one from the Crystallography Open Database"}, "ground_state": {"method": "r²SCAN+rVV10", "program": "our DFT code", "energy_above_hull_meV_per_atom": 245, "magnetic_order": "none"}, "run_times": {"this_property": ["Our DFT code, r²SCAN+rVV10 single point with Bader charges (80 atoms, 60 k-points): 41 s on 16 vCPUs (AMD EPYC)."]}}